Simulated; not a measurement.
{"formula": "Tb4PtGa12", "space_group": "Im-3m", "property": "surface energy and work function", "of": {"face": "(1 0 0)", "terminations": ["half a plane of Ga, with Tb4Ga2 at 0.41 Å beneath it as cut", "half a plane of Ga, with PtGa8 at 1.73 Å beneath it as cut"]}, "method": {"name": "r²SCAN on a slab", "program": "our DFT code", "known_error": "In our r²SCAN tests, work functions were 0.2 eV too low on average and up to 0.7 (37 faces of 16 crystals), and five elements' mean surface energies within 21% of measurement; compounds' are untested."}, "notes": ["The surface stress is rough: in our test on one face of a metal, it went from 0.8 to 1.9 N/m with the mesh and the thickness.", "The cut leaves half of one plane on each side, and a face that ends in a whole plane can have very different values.", "The cut breaks 24.5 Tb–Ga (3.03 to 3.06 Å), 13.6 Ga–Ga (2.75 to 3.03 Å) and 2.0 Pt–Ga (2.55 Å) bonds per nm², for the two new faces together.", "The slab's two sides differ, so its energy and stress are their means, and any pair of numbers is in the order of the terminations.", "The slab is bare and stoichiometric. A learned potential (PET-OMat) chose its cut and starting positions, from which r²SCAN relaxed it, with its middle held. A reconstruction may have been missed, and no other thickness was tried.", "The values leave out spin–orbit coupling.", "The remaining notes are on the crystal's structure and ground state.", "Tb is calculated as trivalent, with its 4f electrons held in the core, so their moment and levels are left out. Its PAW file is pslibrary's, regenerated with an added f projector that was set by agreement with VASP.", "The ground state's values with spin–orbit coupling are our DFT code's without it, plus the changes that VASP finds in r²SCAN, since our DFT code can't add it with our PAW files that hold 4f electrons in the core."], "values": {"mean_surface_energy_J_per_m2": 1.26, "work_function_eV": [3.3, 4.31], "mean_tensile_surface_stress_averaged_over_directions_N_per_m": 1.1, "outer_atoms_move_out_from_slab_middle_A": [{"Ga": 0.12}, {"Ga": -0.82}]}, "structure": {"cell": {"a": 8.57}, "sites": [["Tb", "8c", 0.25, 0.25, 0.25], ["Pt", "2a", 0, 0, 0], ["Ga", "12d", 0.25, 0, 0.5], ["Ga", "12e", 0.2979, 0, 0]], "relaxed_in": "r²SCAN", "starting_structure": "a calculated one from the Materials Project", "slab": {"atoms": 102, "thickness_A": 12.9, "surface_cell": {"a": 8.57, "b": 17.14, "gamma": 90.0}}}, "ground_state": {"method": "r²SCAN", "program": "our DFT code", "energy_above_hull_meV_per_atom": 0, "magnetic_order_without_4f_moments": "none"}, "notes_on_the_results": {"notes": ["Relaxing forms new Ga–Ga bonds of 2.64 Å in place of severed ones.", "Another cut of this face gives 1.2 J/m², as the mean of its two sides."]}, "run_times": {"this_property": ["The learned potential PET-OMat, first guess at the structure, which DFT may not use (17 atoms): 7 s on 4 vCPUs (Intel Xeon).", "The learned potential PET-OMat, screening and relaxations of candidate slabs, 4 runs: from 46 s (at most 112 atoms, 1 face) to 2.4 min (at most 112 atoms, 7 faces) on 16 vCPUs, summing to 5.2 min.", "Our DFT code, r²SCAN relaxation in a fixed cell, 5 runs (cell with vacuum): from 45 s (34 atoms, 25 k-points, 6 steps) to 8.2 min (102 atoms, 15 k-points, 8 steps) on 16 vCPUs (AMD EPYC), summing to 15 min.", "Our DFT code, r²SCAN single point, 10 runs: from 42 s (17 atoms, 784 k-points) to 6.7 min (102 atoms, 28 k-points, cell with vacuum) on 16 vCPUs (AMD EPYC), summing to 21 min.", "Together these used 11 vCPU-hours.", "These runs were for 5 cuts of its faces together."]}}